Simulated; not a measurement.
{"material": "amorphous La₆₅Al₃₅ oxide", "nominal_atomic_percent": {"Al": 14.0, "La": 26.0, "O": 60.0}, "how_its_cells_were_made": "The learned potential PET-MAD-S 1.6 cooled 6 melts of about 100 atoms (starting temperature 3800 to 4100 K) at 83 to 89 K/ps, with its pressure corrected to DFT's, to 45% of their starting temperature, and then to 300 K in a few ps. VASP, in r²SCAN+rVV10 without spin, then relaxed each glass's atoms and volume at 0 K. Springs kept the hot anions from pairing. So fast a quench leaves more disorder than a real glass has, and the composition may really crystallise or unmix.", "cell": "Number 6 of 6. One cell's values scatter about the glass's.", "atoms_in_the_cell": {"Al": 14, "La": 26, "O": 60}, "structure": {"method": "A learned potential's quench, last relaxed in r²SCAN+rVV10 by our DFT code.", "cubic_cell_side_angstrom": 11.521, "positions_angstrom": {"Al": [[0.11, 8.04, 3.28], [3.02, 1.66, 4.58], [2.38, 1.51, 7.63], [9.68, 1.08, 1.49], [3.69, 11.31, 2.55], [10.38, 5.22, 4.14], [9.16, 3.2, 7.98], [2.49, 8.3, 9.7], [10.63, 10.81, 3.73], [3.02, 7.77, 6.89], [6.79, 5.22, 7.27], [6.3, 8.42, 7.57], [4.61, 5.57, 9.59], [2.35, 3.81, 10.9]], "La": [[1.11, 2.53, 1.97], [1.82, 5.57, 4.3], [7.4, 2.63, 4.58], [6.48, 5.92, 3.81], [8.75, 4.22, 1.41], [0.05, 2.45, 6.03], [10.97, 9.2, 9.21], [10.98, 1.42, 9.93], [0.51, 6.13, 0.61], [6.53, 1.44, 1.22], [8.85, 11.49, 6.78], [3.48, 0.38, 10.63], [8.7, 8.05, 1.32], [7.67, 10.66, 10.12], [6.37, 2.5, 9.3], [5.2, 11.47, 6.42], [9.2, 7.94, 6.06], [5.06, 4.79, 1.03], [3.88, 8.28, 3.5], [1.12, 10.26, 6.07], [7.01, 10.2, 3.47], [1.01, 9.87, 0.98], [4.02, 4.17, 6.22], [0.57, 5.41, 8.05], [8.32, 6.61, 9.7], [5.16, 8.31, 11.41]], "O": [[4.67, 10.69, 3.89], [2.37, 4.33, 1.11], [10.55, 9.54, 6.79], [11.33, 4.78, 5.58], [7.4, 9.51, 6.69], [6.37, 8.16, 4.02], [9.73, 5.92, 0.06], [6.42, 4.46, 5.78], [10.59, 2.41, 0.75], [2.04, 3.13, 4.38], [1.84, 2.13, 11.06], [10.87, 3.43, 8.19], [5.3, 4.89, 8.13], [2.09, 3.21, 7.29], [3.53, 6.92, 9.63], [4.63, 8.5, 7.03], [2.55, 0.7, 6.01], [4.11, 5.73, 4.37], [4.28, 0.9, 1.34], [9.1, 2.43, 6.38], [10.89, 0.33, 5.12], [2.38, 0.76, 3.21], [6.56, 8.6, 9.31], [3.89, 1.17, 8.42], [9.23, 9.73, 3.86], [3.21, 9.83, 1.75], [7.18, 6.9, 7.19], [11.31, 4.65, 2.72], [0.56, 10.97, 10.66], [2.54, 6.05, 6.8], [9.11, 8.63, 10.61], [5.84, 0.7, 10.63], [8.58, 1.84, 2.63], [4.65, 2.07, 5.14], [4.01, 4.08, 10.37], [2.39, 8.35, 5.35], [9.65, 11.05, 8.98], [8.03, 4.51, 8.23], [5.93, 6.08, 10.63], [3.41, 9.6, 10.39], [10.94, 0.09, 2.19], [1.15, 4.87, 10.21], [1.59, 7.24, 2.74], [6.82, 9.56, 1.02], [7.45, 6.15, 1.68], [6.75, 0.57, 7.91], [8.7, 2.1, 9.24], [6.29, 3.63, 2.67], [7.12, 0.38, 5.07], [10.14, 7.01, 8.17], [0.8, 0.78, 7.93], [1.09, 8.04, 10.76], [10.63, 6.99, 4.25], [10.96, 8.22, 1.66], [0.46, 9.66, 3.81], [4.63, 6.95, 1.69], [8.73, 4.79, 3.95], [6.9, 3.3, 11.5], [1.86, 8.58, 8.05], [8.61, 0.32, 0.38]]}}, "density": {"method": "The volume that VASP's r²SCAN+rVV10 gave after the learned potential's quench.", "known_error": "It was 4% from the measured density (root mean square) in 45 oxide glasses and dense films.", "g_per_cm3": 5.37}, "thermal_conductivity": {"method": "Calculated by the harmonic theory of Allen and Feldman, in r²SCAN+rVV10 without spin, by our plane-wave PAW DFT code. That relaxed the cell's atoms again at its volume, to 0.003 eV/Å, and found its force constants by perturbation theory, at 500 eV and Γ. They were interpolated to 4×4×4 wavevectors, with the long-ranged forces of the Born charges. A mode's diffusivity sums its couplings to the others by the heat flux, and we gave that sum's delta function a Gaussian's standard deviation of 0.95 meV, which is four spacings of the lower half of the modes. The modes have Bose–Einstein statistics, and the structure is frozen at every temperature. Anharmonicity, the long free paths of sound waves, any electrons' heat and a film's interfaces are left out.", "known_error": "It usually reads low, and it failed its check on films. For about 55 bulk oxide glasses at room temperature, it gave a median 0.8 of the measured value, and 0.65 to 1.1 for eight in ten. About a quarter of those were measured as diffusivities, which we multiplied by our own heat capacities. For 19 oxide and nitride films the median was 0.8 too, but that range was 0.5 to 1.6, and it predicted the changes between one laboratory's films no better than assuming none. In–Zn and In–Ga–Zn oxides read 0.45 to 0.75, and no oxide of Hf or Zr could be checked. Other temperatures are nearly unchecked, and the cold values can be much lower still, as Si₃N₄'s was at 100 K.", "cautions": ["Some of these results are doubtful; see the notes after them."], "at_300_k_w_per_m_k": 0.724, "along_x_y_and_z_at_300_k_w_per_m_k": [0.692, 0.767, 0.715], "by_temperature_w_per_m_k": {"100 K": 0.398, "150 K": 0.532, "200 K": 0.623, "250 K": 0.683, "300 K": 0.724, "400 K": 0.774, "500 K": 0.801, "600 K": 0.817}, "notes_on_the_results": {"cautions": ["In this cell, some interpolated modes away from Γ are imaginary, and are left out."]}}, "dielectric_response": {"method": "Perturbation theory in r²SCAN+rVV10 by our DFT code, on a shifted 2×2×2 mesh, with the ions' part from the harmonic modes at Γ. One soft mode can dominate that part in a cell.", "known_error": "These weren't themselves checked against measurements. In 356 oxide cells both constants were a median 2% above those of a method in VASP, whose static constant erred by about 25% against measured oxides. That one was 1.6 to 1.8 times too high for five of nine films with much La or Zr, and only 0.4 to 0.6 of the four highest measured constants, those of Nb₂O₅, SrTa₂O₆, LaLuO₃ and a bismuth borate.", "electronic_dielectric_constant": 3.78, "static_dielectric_constant": 21.7, "mean_born_charges_e": {"Al": 2.61, "La": 3.98, "O": -2.33}}, "run_times": ["r²SCAN+rVV10 relaxation, perturbation theory with a field and Allen–Feldman sums in our DFT code (100 atoms): 619 s on 16 vCPUs (AMD EPYC)."]}